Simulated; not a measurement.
{"formula": "Ag4BiF7", "space_group": "C2/m", "property": "band gap under pressure", "method": {"name": "r²SCAN+rVV10, from cells of slightly less and more volume with the shape and atoms relaxed, at 0 K", "program": "dft", "known_error": "In our tests of r²SCAN on nine mostly stiff crystals without moments, the gap's dE/d ln V was on average 1.0 eV from the measured one and its dE/dP 7 meV per GPa, though a soft crystal's error per GPa can be many times that."}, "notes": ["The slopes leave out spin–orbit coupling, which can change them.", "The remaining notes are on the crystal's structure and ground state.", "r²SCAN+rVV10 puts Cu's and Ag's filled d levels too high, so such a compound's gap is typically 1 to 2 eV too narrow, and can close."], "caution": "Some of these results are doubtful; see the notes after them.", "values": {"gap_slope_with_pressure_meV_per_GPa": -20.7, "gap_slope_with_log_volume_eV": 0.8, "least_direct_gap_slope_with_log_volume_eV": 1.69, "hydrostatic_bulk_modulus_GPa": 38.8}, "structure": {"cell": {"a": 15.669, "b": 4.375, "c": 5.393, "beta": 99.38}, "sites": [["Ag", "4i", 0.2777, 0, 0.7978], ["Ag", "4i", 0.4029, 0, 0.4409], ["Bi", "2a", 0, 0, 0], ["F", "2b", 0, 0.5, 0], ["F", "4i", 0.0744, 0, 0.3921], ["F", "4i", 0.1284, 0, 0.876], ["F", "4i", 0.2583, 0, 0.2937]], "relaxed_in": "r²SCAN+rVV10", "starting_structure": "a calculated one from the Alexandria database"}, "ground_state": {"method": "r²SCAN+rVV10", "program": "dft", "energy_above_hull_meV_per_atom": 152, "band_gap_eV": 1.31, "band_gap_with_spin_orbit_eV": 1.28, "magnetic_order": "none"}, "notes_on_the_results": {"notes": ["With 2% less and more volume (steps of 0.02 in ln V), and the shape and atoms relaxed, the pressure changes by +0.83 and −0.72 GPa, which is a bulk modulus of 38.8 GPa. Each 1% of volume changes a by 0.31%, b by 0.08% and c by 0.62%, and the angles too.", "The r²SCAN+rVV10 gap changes by −16 meV when squeezed and by +16 meV when stretched, so dE/d ln V is 0.80 eV and dE/dP is −20.7 meV per GPa.", "The least direct gap changes by −31 meV when squeezed and by +37 meV when stretched, so its dE/d ln V is 1.69 eV and its dE/dP is −43.7 meV per GPa.", "A small strain leads to a lower energy, so the structure may be unstable, and these results are for it with its symmetry kept.", "A slope of under 1 eV in the volume is within the method's error, so even its sign is unsure.", "The remaining notes are on the crystal's structure and ground state.", "The crystal's relaxation moved far from the starting structure.", "The crystal's strongest bonds, judged by their lengths, formed layers before its relaxation, and now form a three-dimensional network."]}, "run_times": {"this_property": ["r²SCAN+rVV10 relaxation in a fixed cell, 9 runs (12 atoms, 240 k-points): from 11 s (3 steps) to 32 s (4 steps) on 16 vCPUs, summing to 3.0 min.", "r²SCAN+rVV10 single point with band energies, 3 runs (12 atoms, 64 k-points): from 7 s to 14 s (both of those: bands at 58 k-points) on 16 vCPUs (Intel Xeon), summing to 34 s.", "Together these used 57 vCPU-minutes."]}}